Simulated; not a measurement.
{"formula": "SnSO4", "space_group": "Pnma", "property": "Mössbauer parameters", "of": {"nucleus": "119Sn"}, "method": {"name": "r²SCAN+rVV10", "program": "dft", "known_error": "In our tests its isomer shifts missed 27 measured ones by 0.12 mm/s on average, and its splittings were typically a quarter off, and too large for tin(II)."}, "notes": ["The parameters are for atoms at rest. Velocities are for the γ ray of 23.87 keV. The splitting has the sign of eQVzz, for the excited level's tabulated quadrupole moment Q of −132 mb (Stone, IAEA, INDC(NDS)-0833, 2021).", "The isomer shift is against CaSnO₃ or SnO₂, from the density at the nucleus by a straight line that is fitted to the measured shifts of 27 sites. How well it ranks similar crystals hasn't been tested.", "Spin–orbit coupling is left out, which can move the gradients at and beside Sn. In our tests it moved some heavy elements' by next to nothing, and Bi's in Bi₂Se₃ by over half.", "The remaining notes are on the crystal's structure and ground state.", "The gap in r²SCAN+rVV10 is typically 20 to 30% too narrow, by our tests."], "structure": {"cell": {"a": 8.75, "b": 5.339, "c": 7.093}, "sites": [["Sn", "4c", 0.2153, 0.25, 0.2167], ["S", "4c", 0.0775, 0.25, 0.6767], ["O", "4c", 0.2014, 0.25, 0.5317], ["O", "4c", 0.4244, 0.25, 0.9036], ["O", "8d", 0.1002, 0.0229, 0.7963]], "relaxed_in": "r²SCAN+rVV10", "starting_structure": "a calculated one from the Materials Project"}, "values": {"sites": {"Sn": {"isomer_shift_mm_per_s": 4.0, "quadrupole_splitting_mm_per_s": 1.37, "Vzz_1e21_V_per_m2": -16.6, "asymmetry": 0.06, "Vzz_axis": "at 50° to its shortest bond (to O)"}}}, "measured": ["The measured isomer shift of its Sn atoms is 3.969 mm/s, against CaSnO₃, at 78 K, by Mössbauer spectroscopy, on a powder (Hämmer et al., Dalton Transactions, 2021).", "The measured quadrupole splitting of its Sn atoms is 0.992 mm/s, at 78 K, by Mössbauer spectroscopy, on a powder (Hämmer et al., Dalton Transactions, 2021)."], "ground_state": {"method": "r²SCAN+rVV10", "program": "dft", "energy_above_hull_meV_per_atom": 54, "magnetic_order": "none"}, "notes_on_the_results": {"notes": ["By Löwdin's projections, Sn's valence shell holds 1.87 s and 1.08 p electrons, of which the p orbital along the axis of Vzz holds 0.47 electrons, and the two across it 0.30 each on average. These counts move charge from anions to cations, so they compare only between sites with like neighbours, and to about 0.03 electron. In our tests an imbalance of under 0.2 electron followed the gradient poorly. In a few test crystals an s electron was worth about +3.6 mm/s of shift, and a p electron −0.4.", "The remaining notes are on the crystal's structure and ground state.", "The crystal's relaxation began in space group P2_1/c with 24 atoms in the primitive cell, and ended within 0.03 Å of the higher symmetry of space group Pnma."]}, "run_times": {"this_property": ["r²SCAN+rVV10 single point with electric field gradients (24 atoms, 120 k-points): 11 s on 16 vCPUs (AMD EPYC).", "r²SCAN+rVV10 single point (24 atoms, 120 k-points): 18 s on 16 vCPUs (AMD EPYC).", "Together these used 7.7 vCPU-minutes."]}}